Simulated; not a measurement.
{"formula": "ScOsGe2", "space_group": "Pbam", "property": "orbital make-up of the electronic states", "method": {"name": "r²SCAN, with Löwdin's projections of the states", "program": "our DFT code", "known_error": "In our tests on 61 crystals, our DFT code and VASP agreed within 0.05 eV on a centre and 1 point on a share nine times in ten, but another choice of orbitals often changes a share by 10 to 60% of itself, and typically moves a centre by 0.1 eV, or by 0.3 for an early metal's d and 0.7 for a metal's p."}, "notes": ["Our DFT code projects the states on free atoms' orbitals, made orthogonal by Löwdin's method, and our own script averages over energy, so counts and shares are approximate.", "A shell's centre is the mean energy of the middle 80% of its filled states, over all its element's atoms, and its marks are the means around their 10% and 90% points. Its count includes its share of the bonds, so a formally empty shell has one too.", "Energies are from the Fermi level, and states are counted down to −12 eV, or −17 for Sc 3d, Ge 4s and Ge 4p. A shell may have gaps between its marks, so its centre is a mean and needn't be a level. Weight in a distant band can pull a mark far out, and the centre too.", "Densities of states are of both spins, and are converged to about 5%, except beside narrow peaks and in dips. Those at the Fermi level are averaged over about 0.1 eV, so beside a steep edge they take in its tail.", "The rest of the states lies in shells that aren't named, such as most elements' outer s, or in no orbital, as between the atoms. Most metals' empty p shells aren't projected on, so their neighbours' counts and shares take in part of that weight.", "The d shell of Sc is wide enough to take in part of the neighbours' states, so its weight in the filled states and at the Fermi level can be too high.", "These states are calculated without spin–orbit coupling, which would split Os 5d."], "values": {"filled_shells": {"Sc 3d": {"electrons_per_atom": 1.9, "centre_eV": -2.47, "lower_mark_eV": -7.2, "upper_mark_eV": -0.4}, "Os 5d": {"electrons_per_atom": 7.2, "centre_eV": -3.0, "lower_mark_eV": -5.9, "upper_mark_eV": -0.9}, "Ge 4s": {"electrons_per_atom": 1.4, "centre_eV": -9.3, "lower_mark_eV": -11.7, "upper_mark_eV": -4.5}, "Ge 4p": {"electrons_per_atom": 2.9, "centre_eV": -3.84, "lower_mark_eV": -7.8, "upper_mark_eV": -1.2}}, "states_at_the_fermi_level_per_eV_per_atom": 0.36, "mean_states_per_eV_per_atom_in_ranges_from_the_fermi_level": {"−1.5 to 0 eV": 0.5, "−0.3 to 0 eV": 0.45, "0 to 0.3 eV": 0.39, "0 to 1.5 eV": 0.47}, "shares_at_the_fermi_level_percent": {"Os 5d": 41, "Sc 3d": 29, "Ge 4p": 22, "Ge 4s": 3, "the rest": 4}, "states_at_the_fermi_level_per_eV_per_atom_of_its_element": {"Sc 3d": 0.42, "Os 5d": 0.59, "Ge 4s": 0.02, "Ge 4p": 0.16}}, "structure": {"cell": {"a": 9.309, "b": 10.375, "c": 8.147}, "sites": [["Sc", "4g", 0.1641, 0.1777, 0], ["Sc", "8i", 0.1792, 0.4484, 0.2453], ["Os", "4e", 0, 0, 0.2473], ["Os", "8i", 0.0862, 0.7359, 0.2494], ["Ge", "4g", 0.0351, 0.6148, 0], ["Ge", "4g", 0.1343, 0.8969, 0], ["Ge", "4h", 0.0311, 0.6161, 0.5], ["Ge", "4h", 0.1305, 0.8995, 0.5], ["Ge", "8i", 0.1626, 0.1792, 0.3465]], "relaxed_in": "r²SCAN", "starting_structure": "a calculated one from the Materials Project"}, "ground_state": {"method": "r²SCAN", "program": "our DFT code", "energy_above_hull_meV_per_atom": 0, "magnetic_order": "none"}, "notes_on_the_results": {"notes": ["Within 1.5 eV of the Fermi level the density of states, per eV and atom and averaged over about 0.1 eV, is highest (0.67) at −1.30 eV. Within 1.5 eV of the Fermi level it is lowest (0.33) at +0.40 eV."]}, "run_times": {"this_property": ["Our DFT code, r²SCAN single point with density of states (48 atoms, 80 k-points, 392-point k-mesh for the density of states): 8.1 min on 16 vCPUs (Intel Xeon)."]}}